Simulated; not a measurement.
{"formula": "FeCo", "space_group": "Fd-3m", "property": "relaxed structure and formation energy", "method": {"name": "r²SCAN", "program": "dft", "known_error": "On magnetic metals in our tests, it missed measured formation enthalpies by 0.08 eV per atom and volumes by 2% on average. Its competing phases and elements may have used one too. Put on one zero, their energies agreed within 0.13 meV per atom in nine of ten, but about one magnetic run in fifty ended in another state."}, "notes": ["A learned potential took the relaxation's first steps, and DFT finished it. No distortion of lower symmetry was looked for, except any that an order of spins or orbitals brings, so the crystal may be unstable against one.", "The hull is built from a list of measured and predicted phases of these elements, in the same method. Most of those were relaxed by a learned potential and then loosely by DFT, which in a few left the potential's cell as it was.", "In our tests the cohesive energies of 22 transition metals missed by 0.4 eV per atom on average, and a compound carries its elements' errors in proportion.", "The states at the Fermi level are averaged over about 0.1 eV.", "The formation energy is relative to ferromagnetic bcc Fe and ferromagnetic fcc Co (lower in r²SCAN than its usual form).", "r²SCAN puts the magnetic metals Cr, Fe and Co too low in energy beside many of their compounds, so one that has been made can seem unstable, most of all where that element is among its competing phases. In our tests, the formation energies of CoSb, Co₂P, Zr₂Co, HfCo₂, FeGe, FeSi and Cr₃Si lay about 0.1 to 0.2 eV per atom above measured ones, but those of Pt's alloys with Cr or Fe (CrPt₃, FePt, FePt₃ and Fe₃Pt) lay about as far below.", "r²SCAN can give a metal moments that are too large, or that the real one lacks, and can choose the wrong order."], "structure": {"origin_choice": 2, "cell": {"a": 5.663}, "sites": [["Fe", "8a", 0.125, 0.125, 0.125], ["Co", "8b", 0.375, 0.375, 0.375]], "relaxed_in": "r²SCAN", "before_relaxation": {"source": "an ordered model of a disordered alloy, made by putting other elements into a structure from the Materials Project or the Crystallography Open Database and relaxing it with the learned potential PET-OMat", "space_group": "Fd-3m", "origin_choice": 2, "cell": {"a": 5.667}, "sites": [["Fe", "8a", 0.125, 0.125, 0.125], ["Co", "8b", 0.375, 0.375, 0.375]]}}, "values": {"formation_energy_eV_per_atom": -0.098, "energy_above_hull_meV_per_atom": 120, "cohesive_energy_eV_per_atom": 4.79, "band_gap_eV": 0.0, "states_at_fermi_level_per_eV_per_atom": 0.64, "unenhanced_sommerfeld_coefficient_mJ_per_K2_per_mol_of_atoms": 1.51, "density_g_per_cm3": 8.4, "volume_Å3_per_atom": 11.35, "magnetic_order": "ferromagnetic", "kind_of_order_is_decided_in_this_method": true, "net_moment_μB_per_formula_unit": 4.68, "dimensions_of_bonding": 3, "is_polar": false, "nearest_neighbours_Å": {"Co–Co": 2.45, "Fe–Fe": 2.45}, "neighbours": {"Fe": "4 Fe at 2.45 Å and 10 Co (4 at 2.45 and 6 at 2.83 Å)", "Co": "4 Co at 2.45 Å and 10 Fe (4 at 2.45 and 6 at 2.83 Å)"}, "lowest_mixture_of_other_formulas": [{"formula": "Fe9Co7", "space_group": "Pm-3m", "share_of_atoms": 0.533, "formation_energy_eV_per_atom": -0.205, "structure_is_from": "the Materials Project"}, {"formula": "Fe3Co4", "space_group": "I4/mmm", "share_of_atoms": 0.467, "formation_energy_eV_per_atom": -0.189, "structure_is_from": "Alexandria"}], "energy_above_that_mixture_meV_per_atom": 99}, "measured": ["Measured on FeCo (phase not stated): band gap 0 eV (metallic, no gap).", "Measured on FeCo (phase not stated): density 8031 kg/m³.", "Measured on FeCo (phase not stated): density 8.3 g/cm³ (Permendur, nominal 50% Co).", "Measured on CoFe (wairauite, Pm-3m): density 8.2 g/cm³.", "Measured on FeCo (ordered CsCl type, Pm-3m): saturation moment per atom 2.5 μB (298 K, atomically ordered, approximate value).", "Measured on CoFe (CsCl type (B2), Pm-3m): saturation moment per atom 2.35 μB (atomically ordered).", "Measured on FeCo (CuZn type, Pm-3m): saturation moment per atom 2.35 μB (0 K, ordered state).", "Measured on FeCo (Pm-3m): volume 11.66 Å³/atom (diffraction)."], "notes_on_the_results": {"notes": ["The crystal lies 120 meV per atom above another structure of this formula, a measured one (COD 9004229) in space group Pm-3m. That structure has a formation energy of −0.219 eV per atom and 11.4 Å³ per atom, and is listed with 2 atoms in its primitive cell. On its own mesh of k-points, that structure's gap is zero in r²SCAN."]}, "run_times": {"relaxation_and_ground_state": ["The learned potential PET-OMat, first guess at the structure, which DFT may not use (4 atoms): 8 s on 4 vCPUs (AMD EPYC).", "r²SCAN single point, 17 runs: from 3 s (4 atoms, 6×6×6 k-mesh, spin-polarised) to 3.0 min (16 atoms, 490 k-points, spin-polarised) on 4 vCPUs, summing to 5.5 min.", "r²SCAN relaxation, 6 runs (spin-polarised): from 11 s (4 atoms, 1,024 k-points, 5 steps) to 61 s (16 atoms, 210 k-points, 6 steps) on 4 vCPUs, summing to 2.9 min.", "r²SCAN relaxation (4 atoms, 17×17×17 k-mesh, spin-polarised, 5 steps): 13 s on 16 vCPUs (AMD EPYC).", "r²SCAN relaxation (16 atoms, 490 k-points, spin-polarised, 7 steps): 5 s on one H100 GPU.", "r²SCAN single point (4 atoms, 1,024 k-points, spin-polarised, light settings): 43 s on 4 vCPUs (AMD EPYC 9R45).", "r²SCAN single point with band energies (4 atoms, 17×17×17 k-mesh, bands at 145 k-points, spin-polarised): 18 s on 4 vCPUs (Intel Xeon Platinum 8488C).", "Together these used 42 vCPU-minutes and 5 s of an H100."]}}